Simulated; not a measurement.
{"formula": "SrNi2P2", "space_group": "I4/mmm", "property": "phonon-limited electrical resistivity", "method": {"name": "Harmonic phonons and their coupling to the electrons by linear response in r²SCAN, without spin–orbit coupling, and then the Boltzmann equation, whose result our own script scales to the converged plasma energy", "program": "dft", "known_error": "In our tests it gave 0.35 to 1.6 times the measured resistivities of 37 compounds, and typically 0.85 times."}, "notes": ["The mesh of phonons stands for a supercell 12 Å wide. The electrons' smearing of 0.4 eV, with which the phonons were calculated, can hide a weak charge-density wave. For the sums over the Fermi surface, the phonons and their coupling were interpolated onto a much denser mesh.", "The resistivity that is given without an axis is the inverse of the conductivity's mean over directions, the mean free path is a mean too, and the plasma energy a root mean square.", "Spin fluctuations are left out, and if they are strong here they would add to the resistivity.", "In our tests on 20 superconductors, λ in r²SCAN was typically 1.5 times the value inferred from experiment."], "caution": "Some of these results are doubtful; see the notes after them.", "values": {"resistivity_300K_microohm_cm": 30, "resistivity_by_axis_300K_microohm_cm": {"a": 24, "c": 64}, "resistivity_rise_300K_percent_per_K": 0.37, "resistivity_77K_microohm_cm": 4.8, "resistivity_of_8nm_wire_along_best_of_three_axes_300K_microohm_cm": 32, "current_weighted_mean_free_path_300K_nm": 3.9, "drude_lifetime_300K_fs": 6.7, "electronic_thermal_conductivity_by_wiedemann_franz_300K_W_per_m_K": 24, "plasma_energy_eV": 4.9, "plasma_energy_by_axis_eV": {"a": 5.6, "c": 3.2}, "root_mean_square_fermi_speed_1e6_m_per_s": 0.52, "states_of_both_spins_at_fermi_level_per_eV_per_atom": 0.58, "electron_phonon_coupling_lambda": 0.6, "transport_electron_phonon_coupling": 0.67, "phonon_energy_below_which_half_of_the_transport_coupling_lies_meV": 14, "phonon_energy_below_which_half_of_the_resistivity_at_77K_lies_meV": 13}, "structure": {"cell": {"a": 3.888, "c": 11.101}, "sites": [["Sr", "2a", 0, 0, 0], ["Ni", "4d", 0, 0.5, 0.25], ["P", "4e", 0, 0, 0.3485]], "relaxed_in": "r²SCAN", "starting_structure": "a calculated one from the Materials Cloud three-dimensional crystals database, as copied in the data set Massive Atomic Diversity"}, "ground_state": {"method": "r²SCAN", "program": "dft", "energy_above_hull_meV_per_atom": 0, "magnetic_order": "none"}, "notes_on_the_results": {"notes": ["In μΩ cm, the resistivity is 1207 times the transport coupling, λ_tr, over the square of the plasma energy in eV, times 0.95 for how fully 300 K excites the phonons, and times 0.96 for the rest: the current favours the states that scatter least, and the bands change within kT of the Fermi level. The rise with temperature and the value at 77 K are by Ziman's formula, which at 77 K lay 10 to 80% above the full Boltzmann equation in our tests.", "The wire is a square one along a, the best of three directions at right angles, whose walls scatter every electron diffusely. Wires in other directions may differ: in our two tests on cubic metals, they gave up to 7% more in NiAl, and about twice as much in ReO₃.", "The mean free path isn't scaled to the converged plasma energy, and its convergence with the mesh for the Fermi surface wasn't checked. With an eighth of the points on the mesh for the Fermi surface, the resistivity comes out within 1%, and the wire's differs by under 1%. The full mesh's density of states is within 3% of the converged one. The phonons' own mesh wasn't refined. The phonons were calculated directly at none of the wavevectors that would double the primitive cell, so an instability there could be missed."]}, "run_times": {"this_property": ["r²SCAN single point, 2 runs (5 atoms): 5 s (100 k-points) and 10 s (972 k-points) on 4 vCPUs (AMD EPYC).", "r²SCAN relaxation (5 atoms, 512 k-points, 2 steps): 8 s on 4 vCPUs (AMD EPYC).", "r²SCAN DFPT electron–phonon coupling with its ground state, Boltzmann resistivity and Eliashberg equations (5 atoms, 9×9×9 k-mesh, 3×3×3 q-mesh, 22×22×22 fine k- and q-mesh): 15 min on 60 vCPUs (Intel Xeon).", "Together these used 15 vCPU-hours."]}}